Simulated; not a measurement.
{"formula": "Fe2TiSn", "space_group": "Fm-3m", "property": "Raman spectrum", "method": {"name": "harmonic modes at Γ, from force constants by displacements in r²SCAN", "program": "The DFT code, with our own scripts for the modes and their symmetries", "known_error": "In our tests on 8 metals, half of 23 measured Raman lines were met within 2.1%, but three were 13 to 15% off."}, "notes": ["The lines' areas aren't calculated.", "The magnetic order has less symmetry than the atoms, and the modes are averaged over its domains, so any splitting that it causes is left out.", "Scattering by magnons is left out.", "The k-points can move a metal's low modes far: in our tests a denser mesh raised one by half in one metal, and made a large imaginary one real in another.", "The values leave out spin–orbit coupling.", "The remaining notes are on the crystal's structure and ground state.", "r²SCAN puts the magnetic metals Cr, Fe and Co too low in energy beside many of their compounds, so one that has been made can seem unstable, most of all where that element is among its competing phases.", "r²SCAN can give a metal moments that are too large, or that the real one lacks, and can choose the wrong order."], "caution": "Some of these results are doubtful; see the notes after them.", "values": {"lines_allowed_by_symmetry": 1, "strongest_line_cm-1": 215, "strongest_line_percent_of_area": null, "strongest_line_efficiency_1e-9_per_cm_per_sr": null, "total_efficiency_1e-9_per_cm_per_sr": null, "lines": [{"frequency_cm-1": 215, "symmetry": "T2g", "kinetic_energy_and_motion": "Fe 100%"}], "optical_modes_by_where_symmetry_allows_them": {"Raman": "T2g", "infrared": "2T1u"}}, "structure": {"cell": {"a": 6.133}, "sites": [["Fe", "8c", 0.25, 0.25, 0.25], ["Ti", "4a", 0, 0, 0], ["Sn", "4b", 0.5, 0.5, 0.5]], "relaxed_in": "r²SCAN", "starting_structure": "a measured one from the Crystallography Open Database"}, "ground_state": {"method": "r²SCAN", "program": "dft", "energy_above_hull_meV_per_atom": 69, "magnetic_order": "antiferromagnetic"}, "notes_on_the_results": {"notes": ["In r²SCAN the crystal has no gap, so any laser would be in resonance.", "A separate calculation of its harmonic spectrum, by frozen waves, found no imaginary mode at its own wavevectors.", "The remaining notes are on the crystal's structure and ground state.", "In its magnetic order, a distortion strains the crystal by up to 1.1%, which is averaged out in the structure that is given."]}, "run_times": {"this_property": ["r²SCAN finite-difference Γ-point phonons with their ground state (8 atoms, 768 k-points, spin-polarised): 8.5 min on 16 vCPUs (Intel Xeon)."]}}